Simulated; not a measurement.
{"formula": "CaHPO4·2H2O", "space_group": "Cc", "property": "Pockels effect", "method": {"name": "r²SCAN perturbation theory for χ⁽²⁾, the Raman tensors and the Born charges, and r²SCAN+rVV10 finite displacements for the vibrations at Γ, in a clamped cell at 0 K and at low optical frequency", "program": "The DFT code, with our own scripts for combining those by Veithen, Gonze and Ghosez's formula", "known_error": "In our tests on ten bulk crystals with gaps over 1.5 eV in r²SCAN, a main entry was typically 16% from the measured one and 0.6 to 1.3 times it, but three or four times off against films of AlN and GaN, and other entries were rougher."}, "notes": ["r is in Voigt's notation, with x along a, y along b and z normal to both. Symmetry gives the entries that aren't listed, and all change sign in the inverted crystal.", "Each largest value is over all polarisations of the light and directions of the field. The field's sense, which isn't given, is the one that makes r positive, and its parts' signs follow that.", "A field E changes the refractive index n by −n³rE/2.", "The groups that contain hydrogen are held in one orientation here. In a real crystal such groups often turn or are disordered, which can average their share of the effect away.", "The electrons' and the ions' parts are given for the six largest entries only.", "The remaining notes are on the crystal's structure and ground state.", "The gap in r²SCAN+rVV10 is typically 20 to 30% too narrow, by our tests."], "values": {"largest_r_pm_per_V": 1.59, "largest_n3r_pm_per_V": 6.14, "largest_n3r_over_the_permittivity_along_the_field_pm_per_V": 1.0, "of_the_largest_r": {"light_polarised": "at θ = 1° from z and φ = 0° from x", "field": "at θ = 20° from z and φ = 180° from x", "electrons_part_pm_per_V": 0.42, "ions_part_pm_per_V": 1.17, "clamped_permittivity_along_the_field": 6.28, "vibrations_that_give_most": [{"frequency_cm-1": 241, "part_pm_per_V": 0.26, "kinetic_energy": "68% on O and 21% on Ca"}, {"frequency_cm-1": 517, "part_pm_per_V": 0.23, "kinetic_energy": "71% on O and 22% on P"}, {"frequency_cm-1": 3284, "part_pm_per_V": 0.21, "kinetic_energy": "93% on H"}]}, "of_the_largest_n3r_over_the_permittivity": {"light_polarised": "at θ = 2° from z and φ = 180° from x", "field": "at θ = 9° from z and φ = 180° from x", "refractive_index": 1.569, "r_pm_per_V": 1.56, "electrons_part_pm_per_V": 0.43, "ions_part_pm_per_V": 1.14, "clamped_permittivity_along_the_field": 6.06, "vibrations_that_give_most": [{"frequency_cm-1": 517, "part_pm_per_V": 0.25, "kinetic_energy": "71% on O and 22% on P"}, {"frequency_cm-1": 241, "part_pm_per_V": 0.25, "kinetic_energy": "68% on O and 21% on Ca"}]}, "r_pm_per_V": {"r33": -1.5, "r51": 0.55, "r42": -0.54, "r31": 0.52, "r13": 0.48, "r11": 0.32, "r23": -0.29, "r62": -0.29, "r21": -0.25, "r53": 0.16}, "electrons_parts_pm_per_V": {"r33": -0.43, "r51": 0.28, "r42": -0.18, "r31": 0.04, "r13": 0.28, "r11": -0.01}, "ions_parts_pm_per_V": {"r33": -1.07, "r51": 0.27, "r42": -0.36, "r31": 0.48, "r13": 0.2, "r11": 0.33}, "refractive_indices_for_light_polarised": {"at θ = 27° from z and φ = 180° from x": 1.568, "at θ = 63° from z and φ = 0° from x": 1.572, "along b": 1.579}}, "measured": ["Measured: refractive index 1.546 (brushite, at 589 nm, single listed index).", "Measured: refractive index 1.557 (brushite, at 589 nm)."], "structure": {"cell": {"a": 6.279, "b": 15.057, "c": 5.773, "beta": 119.43}, "sites": [["Ca", "4a", 0, 0.171, 0], ["H", "4a", 0.0973, 0.4341, 0.0972], ["H", "4a", 0.2435, 0.0867, 0.5341], ["H", "4a", 0.2494, 0.0079, 0.3588], ["H", "4a", 0.2663, 0.4874, 0.753], ["H", "4a", 0.2919, 0.3296, 0.8895], ["P", "4a", 0.4823, 0.1771, 0.9857], ["O", "4a", 0.0731, 0.2822, 0.3099], ["O", "4a", 0.2199, 0.3683, 0.7276], ["O", "4a", 0.2475, 0.0732, 0.3688], ["O", "4a", 0.2622, 0.4482, 0.2377], ["O", "4a", 0.2879, 0.1059, 0.8517], ["O", "4a", 0.387, 0.2472, 0.1061]], "relaxed_in": "r²SCAN+rVV10", "starting_structure": "a measured one, of the deuterated compound, from the Crystallography Open Database"}, "ground_state": {"method": "r²SCAN+rVV10", "program": "dft", "energy_above_hull_meV_per_atom": 0, "magnetic_order": "none"}, "notes_on_the_results": {"notes": ["The electrons' response keeps r²SCAN's own gap, which is about 6.2 eV on its k-mesh, though a mesh can miss the band edges. The cell is clamped, as above its acoustic resonances, so the part that a piezoelectric strain adds is left out.", "The product n³r is largest for about the same light and field as r."]}, "run_times": {"this_property": ["r²SCAN DFPT Raman tensors and χ⁽²⁾ with their ground state (26 atoms, 3×3×3 k-mesh, 4×4×4 k-mesh for the density and further k-points of its own for the field's response): 68 s on 16 vCPUs (Intel Xeon).", "r²SCAN+rVV10 finite-difference Γ-point phonons with their ground state (26 atoms, 40 k-points): 5.3 min on 16 vCPUs (Intel Xeon).", "r²SCAN DFPT permittivity and Born charges with their ground state (26 atoms, 40 k-points, further k-points of its own for the field's response): 14 s on 16 vCPUs (AMD EPYC).", "Together these used 1.8 vCPU-hours."]}}